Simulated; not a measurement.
{"formula": "Cr3BO6", "space_group": "Pnma", "property": "Raman spectrum", "method": {"name": "harmonic modes at Γ, from force constants by displacements in r²SCAN+U, and Raman tensors by perturbation theory in PBEsol, with Placzek's formula for a powder's areas at 532 nm and 300 K, off resonance", "program": "The DFT code, with our own scripts for the modes, their symmetries and their areas", "known_error": "In our tests on 11 magnets with a gap, ten of them with a U, half of 62 measured Raman lines were met within 1.2%, and nine in ten within 3.8%."}, "notes": ["Strongest means of largest area. Widths aren't calculated, and a narrow line may stand taller.", "At third order the DFT code takes a magnet only in a GGA without a U, whose gap is usually far too narrow, and the response may then be several times too large. So the lines' areas, the permittivity and any longitudinal frequency are unsettled, and nothing that rests on them counts as a value.", "Only a few kinds of bond are examined in naming a mode's motion, so it may also stretch others.", "The magnetic order has less symmetry than the atoms, and the modes are averaged over its domains, so any splitting that it causes is left out.", "Scattering by magnons is left out.", "The remaining notes are on the crystal's structure and ground state.", "In our tests on oxides, the gap in r²SCAN with a U missed measured ones by 0.5 eV on average, and was about as often too wide as too narrow.", "r²SCAN+U can choose the wrong magnetic order, or give one to a crystal that really has none."], "caution": "Some of these results are doubtful; see the notes after them.", "structure": {"cell": {"a": 9.891, "b": 8.406, "c": 4.426}, "sites": [["Cr", "4c", 0.0954, 0.25, 0.0228], ["Cr", "8d", 0.1282, 0.5695, 0.5016], ["B", "4c", 0.2787, 0.25, 0.5793], ["O", "4c", 0.2769, 0.25, 0.2535], ["O", "4c", 0.4186, 0.25, 0.7162], ["O", "8d", 0.0326, 0.0815, 0.2664], ["O", "8d", 0.2112, 0.1098, 0.7278]], "relaxed_in": "r²SCAN+U (U = 1 eV on Cr)", "starting_structure": "a measured one from the Crystallography Open Database"}, "values": {"lines_allowed_by_symmetry": 60, "strongest_line_cm-1": null, "strongest_line_percent_of_area": null, "strongest_line_efficiency_1e-9_per_cm_per_sr": null, "total_efficiency_1e-9_per_cm_per_sr": null, "lines": [{"frequency_cm-1": 142, "symmetry": "B3g", "area_percent_of_strongest": null, "kinetic_energy_and_motion": "Cr 59%, O 35%"}, {"frequency_cm-1": 156, "symmetry": "Ag", "area_percent_of_strongest": null, "kinetic_energy_and_motion": "Cr 61%, O 34%"}, {"frequency_cm-1": 187, "symmetry": "Ag", "area_percent_of_strongest": null, "kinetic_energy_and_motion": "Cr 59%, O 35%"}, {"frequency_cm-1": 206, "symmetry": "B2g", "area_percent_of_strongest": null, "kinetic_energy_and_motion": "Cr 60%, O 35%"}, {"frequency_cm-1": 223, "symmetry": "B1g", "area_percent_of_strongest": null, "kinetic_energy_and_motion": "Cr 82%, O 17%"}, {"frequency_cm-1": 226, "symmetry": "B3g", "area_percent_of_strongest": null, "kinetic_energy_and_motion": "Cr 81%, O 19%"}, {"frequency_cm-1": 232, "symmetry": "B1g", "area_percent_of_strongest": null, "kinetic_energy_and_motion": "Cr 70%, O 29%"}, {"frequency_cm-1": 235, "symmetry": "B2g", "area_percent_of_strongest": null, "kinetic_energy_and_motion": "Cr 87%"}, {"frequency_cm-1": 260, "symmetry": "B2g", "area_percent_of_strongest": null, "kinetic_energy_and_motion": "Cr 71%, O 26%"}, {"frequency_cm-1": 266, "symmetry": "B3g", "area_percent_of_strongest": null, "kinetic_energy_and_motion": "Cr 74%, O 24%"}, {"frequency_cm-1": 267, "symmetry": "Ag", "area_percent_of_strongest": null, "kinetic_energy_and_motion": "Cr 92%"}, {"frequency_cm-1": 280, "symmetry": "B1g", "area_percent_of_strongest": null, "kinetic_energy_and_motion": "Cr 71%, O 29%"}, {"frequency_cm-1": 283, "symmetry": "B3g", "area_percent_of_strongest": null, "kinetic_energy_and_motion": "O 65%, Cr 35%"}, {"frequency_cm-1": 288, "symmetry": "B2g", "area_percent_of_strongest": null, "kinetic_energy_and_motion": "Cr 68%, O 28%"}, {"frequency_cm-1": 306, "symmetry": "Ag", "area_percent_of_strongest": null, "kinetic_energy_and_motion": "Cr 80%, O 16%"}, {"frequency_cm-1": 324, "symmetry": "B1g", "area_percent_of_strongest": null, "kinetic_energy_and_motion": "Cr 56%, O 42%"}, {"frequency_cm-1": 341, "symmetry": "B1g", "area_percent_of_strongest": null, "kinetic_energy_and_motion": "O 67%, Cr 22%"}, {"frequency_cm-1": 349, "symmetry": "Ag", "area_percent_of_strongest": null, "kinetic_energy_and_motion": "O 76%, Cr 23%"}, {"frequency_cm-1": 366, "symmetry": "B2g", "area_percent_of_strongest": null, "kinetic_energy_and_motion": "O 66%, Cr 33%"}, {"frequency_cm-1": 370, "symmetry": "Ag", "area_percent_of_strongest": null, "kinetic_energy_and_motion": "O 51%, Cr 42%; stretches Cr–O"}, {"frequency_cm-1": 373, "symmetry": "B2g", "area_percent_of_strongest": null, "kinetic_energy_and_motion": "Cr 64%, O 32%"}, {"frequency_cm-1": 396, "symmetry": "B3g", "area_percent_of_strongest": null, "kinetic_energy_and_motion": "O 59%, Cr 36%"}, {"frequency_cm-1": 405, "symmetry": "B1g", "area_percent_of_strongest": null, "kinetic_energy_and_motion": "O 89%; turns BO₄ groups"}, {"frequency_cm-1": 417, "symmetry": "B3g", "area_percent_of_strongest": null, "kinetic_energy_and_motion": "O 92%; turns BO₄ groups"}, {"frequency_cm-1": 422, "symmetry": "Ag", "area_percent_of_strongest": null, "kinetic_energy_and_motion": "Cr 63%, O 36%"}, {"frequency_cm-1": 441, "symmetry": "B2g", "area_percent_of_strongest": null, "kinetic_energy_and_motion": "O 65%, Cr 30%"}, {"frequency_cm-1": 449, "symmetry": "B3g", "area_percent_of_strongest": null, "kinetic_energy_and_motion": "Cr 51%, O 49%; stretches Cr–O"}, {"frequency_cm-1": 452, "symmetry": "B2g", "area_percent_of_strongest": null, "kinetic_energy_and_motion": "O 79%, Cr 17%; turns BO₄ groups"}, {"frequency_cm-1": 452, "symmetry": "B1g", "area_percent_of_strongest": null, "kinetic_energy_and_motion": "O 64%, Cr 34%; stretches Cr–O"}, {"frequency_cm-1": 453, "symmetry": "Ag", "area_percent_of_strongest": null, "kinetic_energy_and_motion": "O 50%, Cr 46%; stretches Cr–O"}, {"frequency_cm-1": 485, "symmetry": "Ag", "area_percent_of_strongest": null, "kinetic_energy_and_motion": "O 96%; turns BO₄ groups"}, {"frequency_cm-1": 488, "symmetry": "B3g", "area_percent_of_strongest": null, "kinetic_energy_and_motion": "O 68%, Cr 30%; stretches Cr–O"}, {"frequency_cm-1": 490, "symmetry": "B1g", "area_percent_of_strongest": null, "kinetic_energy_and_motion": "O 70%, Cr 20%"}, {"frequency_cm-1": 498, "symmetry": "B2g", "area_percent_of_strongest": null, "kinetic_energy_and_motion": "O 51%, Cr 33%, B 16%; stretches Cr–O"}, {"frequency_cm-1": 531, "symmetry": "B1g", "area_percent_of_strongest": null, "kinetic_energy_and_motion": "O 82%, Cr 17%; stretches Cr–O"}, {"frequency_cm-1": 534, "symmetry": "B2g", "area_percent_of_strongest": null, "kinetic_energy_and_motion": "O 91%; stretches Cr–O"}, {"frequency_cm-1": 536, "symmetry": "Ag", "area_percent_of_strongest": null, "kinetic_energy_and_motion": "O 85%; stretches Cr–O"}, {"frequency_cm-1": 543, "symmetry": "B3g", "area_percent_of_strongest": null, "kinetic_energy_and_motion": "O 87%; stretches Cr–O"}, {"frequency_cm-1": 560, "symmetry": "B3g", "area_percent_of_strongest": null, "kinetic_energy_and_motion": "O 98%; bends BO₄ groups"}, {"frequency_cm-1": 560, "symmetry": "B1g", "area_percent_of_strongest": null, "kinetic_energy_and_motion": "O 97%; stretches Cr–O"}, {"frequency_cm-1": 565, "symmetry": "Ag", "area_percent_of_strongest": null, "kinetic_energy_and_motion": "O 89%; stretches Cr–O"}, {"frequency_cm-1": 568, "symmetry": "B2g", "area_percent_of_strongest": null, "kinetic_energy_and_motion": "O 87%; stretches Cr–O"}, {"frequency_cm-1": 621, "symmetry": "B2g", "area_percent_of_strongest": null, "kinetic_energy_and_motion": "O 97%; bends BO₄ groups"}, {"frequency_cm-1": 632, "symmetry": "Ag", "area_percent_of_strongest": null, "kinetic_energy_and_motion": "O 98%; bends BO₄ groups"}, {"frequency_cm-1": 634, "symmetry": "B1g", "area_percent_of_strongest": null, "kinetic_energy_and_motion": "O 95%; bends BO₄ groups"}, {"frequency_cm-1": 662, "symmetry": "B3g", "area_percent_of_strongest": null, "kinetic_energy_and_motion": "O 90%; bends BO₄ groups"}, {"frequency_cm-1": 714, "symmetry": "B2g", "area_percent_of_strongest": null, "kinetic_energy_and_motion": "O 90%; stretches Cr–O"}, {"frequency_cm-1": 722, "symmetry": "B1g", "area_percent_of_strongest": null, "kinetic_energy_and_motion": "O 86%; stretches Cr–O"}, {"frequency_cm-1": 733, "symmetry": "Ag", "area_percent_of_strongest": null, "kinetic_energy_and_motion": "O 92%; bends BO₄ groups"}, {"frequency_cm-1": 736, "symmetry": "B3g", "area_percent_of_strongest": null, "kinetic_energy_and_motion": "O 91%; stretches Cr–O"}, {"frequency_cm-1": 748, "symmetry": "Ag", "area_percent_of_strongest": null, "kinetic_energy_and_motion": "O 95%; stretches Cr–O"}, {"frequency_cm-1": 768, "symmetry": "B2g", "area_percent_of_strongest": null, "kinetic_energy_and_motion": "O 92%; stretches Cr–O"}, {"frequency_cm-1": 809, "symmetry": "Ag", "area_percent_of_strongest": null, "kinetic_energy_and_motion": "O 96%; stretches B–O"}, {"frequency_cm-1": 831, "symmetry": "Ag", "area_percent_of_strongest": null, "kinetic_energy_and_motion": "B 75%, O 22%; stretches B–O antisymmetrically"}, {"frequency_cm-1": 832, "symmetry": "B2g", "area_percent_of_strongest": null, "kinetic_energy_and_motion": "O 94%; stretches B–O symmetrically"}, {"frequency_cm-1": 837, "symmetry": "B3g", "area_percent_of_strongest": null, "kinetic_energy_and_motion": "B 76%, O 22%; stretches B–O antisymmetrically"}, {"frequency_cm-1": 915, "symmetry": "B2g", "area_percent_of_strongest": null, "kinetic_energy_and_motion": "B 62%, O 34%; stretches B–O antisymmetrically"}, {"frequency_cm-1": 917, "symmetry": "B1g", "area_percent_of_strongest": null, "kinetic_energy_and_motion": "B 65%, O 31%; stretches B–O antisymmetrically"}, {"frequency_cm-1": 1007, "symmetry": "Ag", "area_percent_of_strongest": null, "kinetic_energy_and_motion": "B 79%, O 21%; stretches B–O antisymmetrically"}, {"frequency_cm-1": 1016, "symmetry": "B2g", "area_percent_of_strongest": null, "kinetic_energy_and_motion": "B 79%, O 21%; stretches B–O antisymmetrically"}], "optical_modes_by_where_symmetry_allows_them": {"Raman": "17Ag + 13B1g + 17B2g + 13B3g", "infrared": "16B1u + 12B2u + 16B3u", "neither Raman nor infrared": "13Au"}, "mean_electronic_permittivity_in_PBEsol": null}, "ground_state": {"method": "r²SCAN+U", "program": "dft", "energy_above_hull_meV_per_atom": 21, "magnetic_order": "antiferromagnetic", "kind_of_order_is_decided_in_this_method": false}, "notes_on_the_results": {"notes": ["By the unsettled areas, the line of largest area, at 733 cm⁻¹ and of symmetry Ag, has an efficiency of 305 × 10⁻⁹ per cm and steradian, and 11% of the area of all the lines. Together, they have 2712 × 10⁻⁹ per cm and steradian.", "The line at 306 cm⁻¹ is 90% as strong as the strongest, so a small error could make them change places.", "In the vibration at 733 cm⁻¹, with the largest move of an atom taken as 0.1 Å, the first-order changes of length include +0.01 to +0.05 Å for B–O (1.44 to 1.51 Å long, and changing most at 1.44) and −0.06 to +0.07 Å for Cr–O (1.89 to 2.10 Å long, and changing most at 1.99).", "For the three strongest lines by the unsettled areas, the sites with at least 15% of the kinetic energy are: O1 (41%) and O4 (38%) in the Ag line at 733 cm⁻¹; Cr2 (76%) in the Ag line at 306 cm⁻¹; Cr2 (35%), Cr1 (28%) and O3 (16%) in the Ag line at 422 cm⁻¹. An element's sites are numbered in the structure's order.", "With a least direct gap of only 1.20 eV in PBEsol, the Raman strengths are rough, and in our test a gap of 1.2 eV gave ZnO the wrong strongest line. They grow fast as a gap narrows, so any error in the gap shows in them, and a laser of 2.33 eV that is near the real gap, or above it, gives other strengths, by resonance.", "A separate calculation of its harmonic spectrum, by frozen waves, found no imaginary mode at its own wavevectors.", "The remaining notes are on the crystal's structure and ground state.", "The magnetic order is undecided, since the lowest states are too close to rank with confidence.", "The gap depends on the order: in r²SCAN+U and on the same k-points, another state, with a net moment of 3.0 μB per formula unit, has a gap that is 0.14 eV narrower.", "In its magnetic order, a distortion shifts atoms by up to 0.01 Å, which is averaged out in the structure that is given."]}, "run_times": {"this_property": ["r²SCAN+U finite-difference Γ-point phonons with their ground state (40 atoms, 54 k-points, spin-polarised): 2.1 h on 16 vCPUs (AMD EPYC).", "PBEsol single point, 2 runs (40 atoms, spin-polarised): 35 s (108 k-points) and 40 s (36 k-points) on 16 vCPUs.", "PBEsol DFPT Raman tensors and χ⁽²⁾ with their ground state (40 atoms, 45 k-points, 96-point k-mesh for the field's response in a reduced basis, spin-polarised): 70 min on 32 vCPUs (Intel Xeon).", "PBEsol single point with band energies, 2 runs (40 atoms, 108 k-points, spin-polarised): 32 s (bands at 10 k-points) and 51 s (bands at 71 k-points) on 16 vCPUs (AMD EPYC).", "Together these used 72 vCPU-hours."]}}